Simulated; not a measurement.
{"formula": "LiInGeO4", "space_group": "Pnma", "property": "effective masses", "method": {"name": "r²SCAN without spin–orbit coupling or phonons, as the bare bands' conductivity masses, averaged over each edge's carriers at 300 K", "program": "The DFT code and BoltzTraP2 26.3.1", "known_error": "In our tests against HSE06 with spin–orbit coupling, r²SCAN's mean masses were 8% off for the electrons of 12 semiconductors and 13% off for the holes of nine, which were mostly too light."}, "notes": ["A carrier's mass is the harmonic mean over directions.", "The distance to the next band is the least at one k-point, among the states within 0.1 eV of the edge.", "The remaining notes are on the crystal's structure and ground state.", "The gap in r²SCAN is typically 20 to 30% too narrow, by our tests."], "values": {"electron_mass_mₑ": 0.35, "electron_masses_by_direction_mₑ": {"along a": 0.32, "along b": 0.36, "along c": 0.37}, "electron_density_of_states_mass_mₑ": 0.34, "effective_density_of_conduction_states_at_300_K_per_cm3": 5e+18, "conduction_bottom_at": "Γ", "distance_to_the_next_conduction_band_eV": 1.71, "hole_mass_mₑ": 2.4, "hole_masses_by_direction_mₑ": {"along b": 0.96, "along c": 6.2, "along a": 30}, "hole_density_of_states_mass_mₑ": 4.6, "effective_density_of_valence_states_at_300_K_per_cm3": 2.5e+20, "valence_top_at": "Γ", "distance_to_the_next_valence_band_eV": 0.0}, "structure": {"cell": {"a": 10.738, "b": 6.088, "c": 4.999}, "sites": [["Li", "4a", 0, 0, 0], ["In", "4c", 0.2282, 0.25, 0.4912], ["Ge", "4c", 0.4135, 0.25, 0.9395], ["O", "4c", 0.0599, 0.25, 0.712], ["O", "4c", 0.4064, 0.25, 0.2847], ["O", "8d", 0.166, 0.5317, 0.2721]], "relaxed_in": "r²SCAN", "starting_structure": "a calculated one from the Materials Project"}, "ground_state": {"method": "r²SCAN", "program": "dft", "energy_above_hull_meV_per_atom": 0, "magnetic_order": "none"}, "run_times": {"this_property": ["r²SCAN single point with band energies, 6 runs (28 atoms, 36 k-points): from 9 s (bands at 51 k-points) to 23 s (bands at 320 k-points) on 16 vCPUs (AMD EPYC), summing to 1.8 min.", "BoltzTraP2, band interpolation and Boltzmann transport (28 atoms, 9 bands, 462 irreducible k-points): 15 s on 4 vCPUs (AMD EPYC).", "Together these used 29 vCPU-minutes."]}}